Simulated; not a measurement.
{"title": "On fluorinated rutile SnO₂(110), with 9.3 F per nm², one Sn atom takes 2 CH₃ in exchange for the surface's halide", "sort": "ligand exchange", "process": "A model of a step in thermal atomic layer etching. Materials and reagents are varied systematically, so this pair needn't be a known or workable etch.", "surface": "fluorinated rutile SnO₂(110), with 9.3 F per nm². The reacting atom is one of the top Sn atoms, chosen for its bonds to F. It starts with 5 O and 1 F as neighbours, of which 1 F is terminal.", "notation": "Each energy is that of its equation's right side less the left, so it's negative where energy is released. What isn't in square brackets is a gas.", "series": [{"series": "On fluorides and fluorinated surfaces, a metal atom takes 2 CH₃ in exchange for the surface's halide", "what_changes": "the surface", "here": "fluorinated rutile SnO₂(110), with 9.3 F per nm²"}, {"series": "On fluorinated rutile SnO₂(110), with 9.3 F per nm², one Sn atom takes 2 of an anionic ligand in exchange for the surface's halide", "what_changes": "the ligand", "here": "CH₃"}, {"series": "On fluorinated rutile SnO₂(110), with 9.3 F per nm², one Sn atom takes one CH₃ after another", "what_changes": "their number", "here": 2}], "method": {"slab": "The slab was cut from the bulk crystal, with 4 trilayers, of which the lowest 2 are held. Some of the top layer's O were each exchanged for two F, at places that were sought with the learned potential PET-MAD and ranked in r²SCAN+rVV10. Its back has the same ending, which is held too. For this record DFT relaxed all but the 78 held atoms of the slab's 156 (Sn₄₈O₈₄F₂₄), in a periodic cell of 11.71 by 11.71 Å at 70° (1.29 nm²) that is 35 Å high.", "dft": "Plane-wave PAW DFT in our DFT code, with a cutoff of 570 eV (around which the plane waves fade out), the Γ point alone, Gaussian smearing of 0.02 eV and a dipole correction. Each gas is one molecule in a box, at the same cutoff. Structures were converged on r²SCAN+rVV10's own forces, to 0.03 eV/Å unless a doubt says otherwise, by our optimiser, in which a learned potential only chooses the next point. Each energy is then a single point with a search for lower electronic states, magnetic ones included. The values in HSE06-D3(BJ), rev-vdW-DF2, RPBE and ωB97M-V are such single points on r²SCAN+rVV10's structures, and not those methods' own minima or saddles. RPBE has no dispersion term, so can put a state that dispersion binds, as it does a large adsorbed molecule, far too high.", "search": "Each changed surface was searched with the potential PET-MAD-S 1.6, learned from r²SCAN without spin, with D3(BJ) added, in 144 to 768 relaxations from random starts, short hot dynamics, ligands placed anew and hops of anions. Only forms in which every ligand is whole and bonded to the reacting atom, and no other metal atom has moved by over 1.6 Å, were counted. Those counts include a deeper search, from new starts and with more moves of anions, for the surface with 2 CH₃ on its Sn atom and 2 F fewer and the surface without its Sn atom and 4 F. The vacancy was also searched without the limit on moves, which gained 0.1 eV at most. More starts were then made from these states' forms and their relatives' (with other ligands, or more or fewer, on this slab or a like one), and most were first relaxed and ranked with a second learned potential. Such a start led DFT to the given form of [the surface with 2 CH₃ on its Sn atom and 2 F fewer]. This record's counts and times leave out that ranking, and the starts that weren't kept. Molecules' shapes and spins were searched with the learned potential OrbMol-v2. DFT relaxed the lowest one or few of each, and its own lowest is given. A lower form may exist."}, "known_errors": ["This sort missed our check against the temperatures at which chlorosilanes and TiCl₄ begin to etch fluoride powders, which tests only an order. Over 17 cases, the energy of an atom's whole removal from one flat face in r²SCAN+rVV10 put 28 of 38 like pairs (74%) in the measured order, where the mark was 75% and chance gives 50%. Those cases rest on seven slabs, and no other ligand or sort of surface was tested.", "A search with twice the effort and another seed led DFT to a form of one of the changed surfaces over 0.1 eV lower in 11 of 46 repeated cases (by up to 1.33 eV). Those repeats were made without any deeper search. On halides, slabs with 1.5 to 2.1 times the atoms changed 12 cases' energies by 0.076 eV on average (2.1% of their mean size), and by at most 0.22. VASP, on the same structures and where it found the same total moments, changed 26 cases' energies by 0.035 eV on average (1.3% of their mean size), and by at most 0.18. A finer k-mesh changed 24 cases' energies by 0.007 eV on average (0.2% of their mean size), and by at most 0.08.", "With two or more ligands on the atom, one search alone can miss a far lower form. ", "Molecules and crystals passed our check of the changes between like cases, against measured or tabulated enthalpies, which include the vibrations that these energies lack. r²SCAN+rVV10's mean errors, with their shares of the enthalpies' mean size, were 0.17 eV (5%) for 19 sublimations of halides, 0.10 eV (9%) for 13 gaseous dimers and adducts, 0.31 eV (33%) for 9 gas reactions that each exchange two to four F for Cl (half of it from InF₃ alone) and 0.33 eV (35%) for 4 reactions that form gaseous acetylacetonates. In the first two groups its values mostly lie above the enthalpies. On r²SCAN+rVV10's structures the four shares were 4, 8, 50 and 52% in HSE06-D3(BJ); 11, 10, 39 and 46% in rev-vdW-DF2; 43, 42, 41 and 53% in RPBE; 4, 5, 35 and 24% in ωB97M-V.", "Energies are electronic ones, extrapolated to no smearing, with no zero-point, thermal or entropy terms and no spin–orbit coupling. They hold for this slab and coverage, and the slab's size wasn't varied for this case.", "These are differences between minima. No barrier was calculated, nor any decomposition of the ligands, and each gas is the one written molecule, though some would condense or form larger ones."], "doubts": ["Binding on this face changes with the number of layers. On the bare slab, split water is bound about 0.1 eV (6%) more weakly than with five or six."], "values": [{"quantity": "energy to take up the last ligand from its acid", "definition": "[the surface with 1 CH₃ on its Sn atom and 1 F fewer] + CH₄ → [the surface with 2 CH₃ on its Sn atom and 2 F fewer] + HF", "eV": {"r²SCAN+rVV10": 3.05, "HSE06-D3(BJ)": 2.77, "rev-vdW-DF2": 2.47, "RPBE": 1.83, "ωB97M-V": 2.95}, "agreement": "The 4 methods with dispersion agree on the sign, and span 0.58 eV, or 19% of r²SCAN+rVV10's value. RPBE, without dispersion, has the same sign as r²SCAN+rVV10."}, {"quantity": "energy for the atom to leave with its ligands", "definition": "[the surface with 2 CH₃ on its Sn atom and 2 F fewer] → [the surface without its Sn atom and 4 F] + SnF₂(CH₃)₂", "eV": {"r²SCAN+rVV10": 3.43, "HSE06-D3(BJ)": 3.39, "rev-vdW-DF2": 2.74, "RPBE": 1.22, "ωB97M-V": 3.48}, "agreement": "The 4 methods with dispersion agree on the sign, and span 0.74 eV, or 22% of r²SCAN+rVV10's value. RPBE, without dispersion, has the same sign as r²SCAN+rVV10."}, {"quantity": "energy for the atom to leave as its plain halide", "definition": "[the starting surface] → [the surface without its Sn atom and 4 F] + SnF₄", "eV": {"r²SCAN+rVV10": 5.96, "HSE06-D3(BJ)": 5.73, "rev-vdW-DF2": 4.69, "RPBE": 2.67, "ωB97M-V": 5.98}, "agreement": "The 4 methods with dispersion agree on the sign, and span 1.29 eV, or 22% of r²SCAN+rVV10's value. RPBE, without dispersion, has the same sign as r²SCAN+rVV10."}, {"quantity": "energy of the whole removal from this site", "definition": "[the starting surface] + 2 CH₄ → [the surface without its Sn atom and 4 F] + SnF₂(CH₃)₂ + 2 HF", "eV": {"r²SCAN+rVV10": 7.04, "HSE06-D3(BJ)": 6.51, "rev-vdW-DF2": 5.6, "RPBE": 3.66, "ωB97M-V": 6.86}, "agreement": "The 4 methods with dispersion agree on the sign, and span 1.44 eV, or 20% of r²SCAN+rVV10's value. RPBE, without dispersion, has the same sign as r²SCAN+rVV10."}, {"quantity": "energy to take up the last ligand from another reagent", "definition": "[the surface with 1 CH₃ on its Sn atom and 1 F fewer] + Al(CH₃)₃ → [the surface with 2 CH₃ on its Sn atom and 2 F fewer] + AlF(CH₃)₂", "eV": {"r²SCAN+rVV10": 0.88, "HSE06-D3(BJ)": 0.73, "rev-vdW-DF2": 0.37, "RPBE": -0.23, "ωB97M-V": 0.84}, "agreement": "The 4 methods with dispersion agree on the sign, and span 0.51 eV, or 58% of r²SCAN+rVV10's value. RPBE, without dispersion, has the opposite sign to r²SCAN+rVV10."}, {"quantity": "energy of the whole removal from this site by that reagent", "definition": "[the starting surface] + 2 Al(CH₃)₃ → [the surface without its Sn atom and 4 F] + SnF₂(CH₃)₂ + 2 AlF(CH₃)₂", "eV": {"r²SCAN+rVV10": 2.7, "HSE06-D3(BJ)": 2.43, "rev-vdW-DF2": 1.39, "RPBE": -0.46, "ωB97M-V": 2.63}, "agreement": "The 4 methods with dispersion agree on the sign, and span 1.31 eV, or 49% of r²SCAN+rVV10's value. RPBE, without dispersion, has the opposite sign to r²SCAN+rVV10."}], "notes": ["In the search for the surface with 1 CH₃ on its Sn atom and 1 F fewer, the learned potential met a form 0.25 eV below its own lowest, in which a ligand broke up or bonded to another atom than a metal's, and which DFT didn't calculate. That form was passed over, so the state may be metastable.", "In the search for the surface with 2 CH₃ on its Sn atom and 2 F fewer, the learned potential met a form 2.97 eV below the given one, in which a ligand broke up or bonded to another atom than a metal's, and which DFT didn't calculate. That form was passed over, so the state may be metastable.", "With 2 CH₃, 2 of the surface's own O have changed site. That state's energy includes this, on which the methods can differ much.", "With 2 CH₃, the Sn atom has moved 2.8 Å from its site, and is already partly removed."], "states": {"about": "All of these are r²SCAN+rVV10's, unless a key names another method. An atom's number is its place in the cell, and a bonded neighbour is any atom within about 1.3 times the sum of the covalent radii. A slab's gap and edges are those of the whole thin slab at its k-points, surface states and underside included, so they aren't the material's own. Where a molecule has no bound empty level, its LUMO is a state of its box. The dipole is the whole cell's, and is positive where its positive end is on top. Numbers differ from state to state. Positions are those of the reacting atom, its ligands and their bonded neighbours, or of the atoms around a vacancy, with the vacuum along +z.", "each": [{"state": "the starting surface", "formula": "Sn₄₈O₈₄F₂₄", "bonded_neighbours_Å": {"Sn139": "F151 1.90, O109 2.09, O123 2.09, O131 2.09, O127 2.09, O121 2.09"}, "bonds_that_tie_it_to_the_surface_Å": {"Sn139": [2.09, 2.09, 2.09, 2.09, 2.09]}, "bader_charges_e": {"Sn139": 2.65}, "gap_eV": {"r²SCAN+rVV10": 2.17, "HSE06-D3(BJ)": 3.29}, "band_edges_from_the_vacuum_eV": {"r²SCAN+rVV10": {"highest_filled": -9.93, "lowest_empty": -7.76}, "HSE06-D3(BJ)": {"highest_filled": -10.93, "lowest_empty": -7.64}}, "dipole_e_Å": -0.01, "positions_Å": "O109 7.16 0.92 16.07; O121 9.24 0.74 18.04; O123 6.62 -1.09 18.04; O127 5.08 1.10 18.04; O131 7.70 2.94 18.04; Sn139 7.16 0.92 18.15; F151 7.16 0.92 20.05"}, {"state": "the surface with 1 CH₃ on its Sn atom and 1 F fewer", "formula": "Sn₄₈CH₃O₈₄F₂₃", "bonded_neighbours_Å": {"Sn139": "C156 2.13, O123 2.13, O121 2.13, O131 2.14, O127 2.14, O109 2.15"}, "bonds_that_tie_it_to_the_surface_Å": {"Sn139": [2.13, 2.13, 2.14, 2.14, 2.15]}, "ligands'_bonds_to_metal_atoms_Å": ["CH₃: C156–Sn139 2.13"], "rise_from_its_starting_place_Å": 0.12, "bader_charges_e": {"Sn139": 2.31, "C156": -0.39, "sum over the ligands": -0.19}, "gap_eV": {"r²SCAN+rVV10": 1.61, "HSE06-D3(BJ)": 2.33}, "dipole_e_Å": 0.42}, {"state": "the surface with 2 CH₃ on its Sn atom and 2 F fewer", "formula": "Sn₄₈C₂H₆O₈₄F₂₂", "other_starts_relaxed_by_dft_lie_higher_by_eV": [0.38, 0.49, 0.52, 0.52, 0.52], "bonded_neighbours_Å": {"Sn139": "O127 2.09, O123 2.16, C155 2.11, C159 2.12, F150 2.37"}, "bonds_that_tie_it_to_the_surface_Å": {"Sn139": [2.09, 2.16, 2.37]}, "ligands'_bonds_to_metal_atoms_Å": ["CH₃: C155–Sn139 2.11", "CH₃: C159–Sn139 2.12"], "rise_from_its_starting_place_Å": 2.15, "bader_charges_e": {"Sn139": 1.97, "C155": -0.4, "C159": -0.39, "sum over the ligands": -0.45}, "gap_eV": {"r²SCAN+rVV10": 1.85, "HSE06-D3(BJ)": 2.91}, "band_edges_from_the_vacuum_eV": {"r²SCAN+rVV10": {"highest_filled": -7.68, "lowest_empty": -5.83}, "HSE06-D3(BJ)": {"highest_filled": -8.57, "lowest_empty": -5.66}}, "dipole_e_Å": 1.39, "positions_Å": "O123 5.26 3.47 19.34; O127 4.88 1.10 18.35; Sn139 5.51 1.54 20.30; F150 4.83 -0.72 20.09; C155 7.48 0.95 20.74; H156 8.09 1.83 20.93; H157 7.43 0.32 21.63; H158 7.88 0.37 19.91; C159 3.98 1.85 21.73; H160 3.31 0.99 21.71; H161 4.44 1.94 22.71; H162 3.44 2.76 21.49"}, {"state": "CH₄", "formula": "CH₄", "bonded_neighbours_Å": {"H1": "C2 1.09"}, "bader_charges_e": {"H1": -0.01, "C2": 0.02}}, {"state": "HF", "formula": "HF", "bonded_neighbours_Å": {"H1": "F2 0.92"}, "bader_charges_e": {"H1": 0.72, "F2": -0.72}}, {"state": "the surface without its Sn atom and 4 F", "formula": "Sn₄₇O₈₄F₂₀", "other_starts_relaxed_by_dft_lie_higher_by_eV": [0.21, 0.46], "bonded_neighbours_Å": {"O109": "Sn85 1.97, Sn90 1.98", "O121": "Sn135 1.94, Sn143 1.95", "O131": "Sn136 1.94, Sn143 1.95", "O123": "Sn139 1.95, Sn133 1.95", "O127": "Sn139 1.95, Sn134 1.95", "Sn139": "O123 1.95, O127 1.95, O110 2.01, O126 2.16, O129 2.16", "Sn143": "O131 1.95, O121 1.95, O111 2.01, O122 2.11, O132 2.11", "Sn133": "O123 1.95, O128 2.04, O117 2.05, O115 2.06, F144 2.09, F149 2.15"}, "gap_eV": {"r²SCAN+rVV10": 1.68, "HSE06-D3(BJ)": 2.74}, "dipole_e_Å": 1.01, "positions_Å": "O109 7.17 0.92 16.01; O121 9.44 0.78 18.42; O123 6.51 -1.29 18.44; O127 4.86 1.07 18.44; O131 7.81 3.11 18.42; Sn133 7.75 -2.73 18.02; Sn139 4.66 -0.83 18.03; Sn143 9.67 2.67 18.02"}, {"state": "SnF₂(CH₃)₂", "formula": "SnC₂H₆F₂", "bonded_neighbours_Å": {"Sn1": "F3 1.93, F2 1.93, C4 2.12, C8 2.12"}, "bader_charges_e": {"Sn1": 2.07, "F2": -0.74, "F3": -0.74, "C4": -0.4, "C8": -0.4}, "homo_lumo_gap_eV": {"r²SCAN+rVV10": 6.41, "HSE06-D3(BJ)": 7.08}, "positions_Å": "Sn1 8.56 7.99 8.13; F2 8.36 9.89 7.87; F3 9.40 7.43 6.49; C4 10.05 7.77 9.63; H5 10.23 6.72 9.84; H6 10.96 8.23 9.25; H7 9.74 8.28 10.54; C8 6.60 7.19 8.07; H9 6.15 7.51 7.13; H10 6.63 6.10 8.11; H11 6.01 7.57 8.91"}, {"state": "SnF₄", "formula": "SnF₄", "bonded_neighbours_Å": {"Sn1": "F5 1.88, F4 1.88, F2 1.88, F3 1.88"}, "bader_charges_e": {"Sn1": 2.72, "F5": -0.68}}, {"state": "Al(CH₃)₃", "formula": "AlC₃H₉", "bonded_neighbours_Å": {"Al1": "C2 1.95, C10 1.95, C6 1.95"}, "bader_charges_e": {"Al1": 2.35, "C10": -0.75}}, {"state": "AlF(CH₃)₂", "formula": "AlC₂H₆F", "bonded_neighbours_Å": {"Al1": "F2 1.66, C3 1.94, C7 1.94"}, "bader_charges_e": {"Al1": 2.41, "F2": -0.89, "C7": -0.77}}]}, "run_times": ["r²SCAN+rVV10 relaxation in our DFT code, with the learned potential PET-MAD choosing the steps, 13 runs (151 to 162 atoms): 60 to 881 s each on 16 vCPUs (AMD EPYC, AMD EPYC 9755, Intel Xeon).", "r²SCAN+rVV10 single point in our DFT code, with a search for lower electronic states, 13 runs (151 to 162 atoms): 98 to 360 s each on 16 vCPUs (AMD EPYC, AMD EPYC 9755, Intel Xeon).", "search for low forms with the learned potential PET-MAD and D3(BJ), 8 runs (151 to 162 atoms): 804 to 5,797 s each on 16 vCPUs (AMD EPYC, Intel Xeon).", "search for low forms with the learned potential PET-MAD and D3(BJ) (156 atoms): 2,001 s on 32 vCPUs (Intel Xeon).", "rev-vdW-DF2 single point in our DFT code, with a search for lower electronic states, 5 runs (151 to 162 atoms): 67 to 204 s each on 16 vCPUs (AMD EPYC, AMD EPYC 9755, Intel Xeon).", "RPBE single point in our DFT code, with a search for lower electronic states, 5 runs (151 to 162 atoms): 55 to 121 s each on 16 vCPUs (AMD EPYC, AMD EPYC 9755, Intel Xeon).", "HSE06-D3(BJ) single point in our DFT code, with a search for lower electronic states, 2 runs (156 to 159 atoms): 15 to 18 s each on one H200.", "ωB97M-V single point in our DFT code, with a search for lower electronic states, 2 runs (156 to 159 atoms): 35 to 46 s each on one H200.", "HSE06-D3(BJ) single point in our DFT code, with a search for lower electronic states (162 atoms): 20 s on one H100.", "ωB97M-V single point in our DFT code, with a search for lower electronic states (162 atoms): 40 s on one H100.", "search for a molecule's low forms with the learned potential OrbMol-v2, 6 runs (2 to 13 atoms): 12 to 34 s each on 8 vCPUs (AMD EPYC).", "r²SCAN+rVV10 relaxation of a molecule in our DFT code, with the learned potential OrbMol-v2 choosing the steps, 6 runs (2 to 13 atoms): 12 to 32 s each on 16 vCPUs (AMD EPYC, Intel Xeon).", "r²SCAN+rVV10 single point of a molecule in our DFT code, with a search for lower electronic states, 6 runs (2 to 13 atoms): 32 to 120 s each on 8 vCPUs (AMD EPYC, Intel Xeon).", "rev-vdW-DF2 single point of a molecule in our DFT code, with a search for lower electronic states, 6 runs (2 to 13 atoms): 18 to 99 s each on 8 vCPUs (AMD EPYC, Intel Xeon).", "RPBE single point of a molecule in our DFT code, with a search for lower electronic states, 6 runs (2 to 13 atoms): 9 to 44 s each on 8 vCPUs (AMD EPYC, Intel Xeon).", "HSE06-D3(BJ) single point of a molecule in our DFT code, with a search for lower electronic states, 4 runs (2 to 13 atoms): 19 to 41 s each on 8 vCPUs (AMD EPYC).", "ωB97M-V single point of a molecule in our DFT code, with a search for lower electronic states, 2 runs (2 to 5 atoms): 66 to 72 s each on 8 vCPUs (AMD EPYC).", "HSE06-D3(BJ) single point in our DFT code, with a search for lower electronic states, 2 runs (151 atoms): 732 to 964 s each on 16 vCPUs (AMD EPYC, Intel Xeon).", "ωB97M-V single point in our DFT code, with a search for lower electronic states, 2 runs (151 atoms): 1,204 to 1,850 s each on 16 vCPUs (AMD EPYC, Intel Xeon).", "HSE06-D3(BJ) single point of a molecule in our DFT code, with a search for lower electronic states (11 atoms): 26 s on 16 vCPUs (AMD EPYC).", "ωB97M-V single point of a molecule in our DFT code, with a search for lower electronic states (11 atoms): 179 s on 16 vCPUs (Intel Xeon).", "HSE06-D3(BJ) single point of a molecule in our DFT code, with a search for lower electronic states (5 atoms): 10 s on one H200.", "ωB97M-V single point of a molecule in our DFT code, with a search for lower electronic states, 3 runs (5 to 13 atoms): 13 to 19 s each on one H200.", "a run of our DFT code that needed more memory, 2 runs (10 to 13 atoms): 31 to 49 s each on 8 vCPUs (AMD EPYC)."]}